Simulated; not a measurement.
{"formula": "PrPoCl", "space_group": "P4/nmm", "property": "effective masses", "method": {"name": "r²SCAN+rVV10 without spin–orbit coupling or phonons, as the bare bands' conductivity masses, averaged over each edge's carriers at 300 K", "program": "Our DFT code and BoltzTraP2 26.3.1", "known_error": "We have no test with 4f electrons in the core, and in our tests on two lead chalcogenides, of whose gaps spin–orbit coupling takes much, masses without it were about four times the measured ones or more."}, "notes": ["A carrier's mass is the harmonic mean over directions.", "The distance to the next band is the least at one k-point, among the states within 0.1 eV of the edge.", "Spin–orbit coupling on its heavy atoms can change the masses markedly.", "Real 4f levels, which are left out, can lie within the gap, and then take the place of a band edge.", "Spin–orbit coupling splits a degenerate valence top, and can make the holes' density-of-states mass lighter.", "The remaining notes are on the crystal's structure and ground state.", "Nearly all the compounds of Po from which the hull is built are copies of like elements' compounds, so a missing competing phase is likelier than usual.", "Pr is calculated as trivalent, with its 4f electrons held in the core, so their moment and levels are left out. Its PAW file is pslibrary's, regenerated with an added f projector that was set by agreement with VASP.", "Without spin–orbit coupling, the gap in r²SCAN+rVV10 of a compound of Pb, Bi or Po can be far wider than the real one, as it is in PbTe and Bi₂Te₃."], "caution": "Some of these results are doubtful; see the notes after them.", "structure": {"origin_choice": 2, "cell": {"a": 4.537, "c": 8.402}, "sites": [["Pr", "2c", 0.25, 0.25, 0.2324], ["Po", "2c", 0.25, 0.25, 0.6342], ["Cl", "2a", 0.75, 0.25, 0]], "relaxed_in": "r²SCAN+rVV10", "starting_structure": "a guess, made by putting other elements into another crystal's structure, with its cell estimated from like compounds, by learned potentials and a fit to DFT's volumes"}, "values": {"electron_mass_mₑ": 0.4, "electron_masses_by_direction_mₑ": {"in the ab plane": 0.31, "along c": 0.95}, "electron_density_of_states_mass_mₑ": 0.45, "effective_density_of_conduction_states_at_300_K_per_cm3": 7.5e+18, "conduction_bottom_at": "Γ", "distance_to_the_next_conduction_band_eV": 1.0, "hole_mass_mₑ": 0.37, "hole_masses_by_direction_mₑ": {"in the ab plane": 0.26, "along c": 2.0}, "hole_density_of_states_mass_mₑ": 0.87, "effective_density_of_valence_states_at_300_K_per_cm3": 2e+19, "valence_top_at": "Γ", "distance_to_the_next_valence_band_eV": 0.0}, "ground_state": {"method": "r²SCAN+rVV10", "program": "our DFT code", "energy_above_hull_meV_per_atom": 0, "magnetic_order_without_4f_moments": "none"}, "notes_on_the_results": {"notes": ["Two bands meet at the valence top, to within 5 meV.", "Spin–orbit coupling, which is left out, may take much of so narrow a gap or invert it, which would make these masses false.", "The remaining notes are on the crystal's structure and ground state.", "A further run in VASP shows that spin–orbit coupling may open, close or invert a gap in the ground state."]}, "run_times": {"this_property": ["Our DFT code, r²SCAN+rVV10 single point with band energies, 4 runs (6 atoms, 128 k-points): from 18 s (bands at 40 k-points) to 35 s (bands at 91 k-points) on 4 vCPUs (Intel Xeon), summing to 99 s.", "Our DFT code, r²SCAN+rVV10 single point with band energies, 3 runs (6 atoms, 128 k-points): from 9 s (bands at 197 k-points) to 18 s (bands at 320 k-points) on 16 vCPUs (Intel Xeon), summing to 43 s.", "BoltzTraP2, band interpolation and Boltzmann transport (6 atoms, 4 bands, 385 irreducible k-points): 12 s on 4 vCPUs (AMD EPYC).", "Together these used 19 vCPU-minutes."]}}